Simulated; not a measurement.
{"material": "amorphous SiO₂/largely crystalline HfO₂ with an oxide layer of 75% Dy and 25% Lu", "family": "dipole layers between amorphous silica and largely crystalline hafnia", "design": {"dopant": "Dy", "codopant": "Lu", "share": 25}, "added_cations_1e14_per_cm2": {"Dy": 5.44, "Lu": 1.81}, "method": "Learned potentials made this structure. NEP89 quenched the two films, and PET-MAD relaxed them, and then, with every mass set to 25 u, melted the middle of the stack at 5000 K, held it at 3200 K for 4.5 ps, cooled it to 1400 K in 9 ps and then to 100 K, and relaxed it. r²SCAN in our DFT code at 500 eV (PAW, Γ point, dipole correction) then relaxed it for up to 12 steps, towards 0.12 eV/Å. Atoms tagged 0 stayed where the potentials put them, and those tagged 2 moved as one body. The undoped stacks' and crystalline oxides' values were calculated beforehand in our DFT code, with the same PAW files. A threshold shift is the vacuum step of a blank, which is the same stack with a layer of HfO₂, less this stack's. The learned potential is poor for open 4f shells, so it melted Y in place of Dy, and only the DFT relaxation tells the two apart. There Dy is trivalent, with its 4f electrons held in the core, so their levels are left out of the gap.", "check_against_measurements": "This method missed its check: for six elements, differences between mean shifts were 0.32 V off, where 0.25 was allowed and predicting no change gives 0.44. That supports a large change's direction, and not its size. The other quantities are unchecked. Measured with Dy alone, in other stacks: about −0.25 V from a 1 nm cap, of which an unknown share reached the interface (Van Elshocht et al., Journal of Vacuum Science and Technology B 27, 209, 2009). No measured shift was compared for Lu.", "limits": "There is no silicon channel, gate metal or fixed charge, and the layer was put at the interface by hand. The potentials have no explicit long-range electrostatics. PET-MAD's energies favour large dipoles more than r²SCAN's do, so it probably exaggerates differences between layers. The slab's free faces can set its gap. The melt's height is fixed by an assumed volume for each oxide, which the added thickness mostly repeats.", "note": "This is one small glass. Its step scatters from glass to glass by 0.6 to 1.2 V, depending on the layer, so only the mean of many is a prediction. A state's shares are as our DFT code divides it among the atoms, and another division would give other shares.", "caution": "Some of these results are doubtful; see the notes after them.", "zero_of_the_shifts": "The blank only adds HfO₂ to HfO₂, which should shift nothing, yet its vacuum step lies 0.26 ± 0.05 V from that of the stack with no layer, for an unknown cause. So the zero of these shifts is unsure by about that much, and those from the blank were mostly more negative than the measured ones.", "threshold_shift_of_all_cells_V": {"mean": -0.38, "standard_error": 0.07, "cells": 128, "mean_from_the_stack_with_no_layer": -0.116}, "r2SCAN": {"vacuum_step_hafnia_less_silica_eV": -1.332, "slab_gap_eV": 3.476, "highest_filled_state_shares": {"Si": 0.0, "O": 0.93, "Hf": 0.01, "Dy": 0.04, "Lu": 0.02}, "lowest_empty_state_shares": {"Si": 0.0, "O": 0.4, "Hf": 0.6, "Dy": 0.0, "Lu": 0.0}, "threshold_shift_V": -0.141, "largest_force_left_eV_per_angstrom": 0.249, "dopants": {"Dy": {"effective_coordination_number": 4.78, "oxygen_bond_angstrom": 2.217, "share_of_its_oxygens_on_Si": 0.29, "share_of_its_oxygens_on_Hf": 0.58}, "Lu": {"effective_coordination_number": 4.08, "oxygen_bond_angstrom": 2.147, "share_of_its_oxygens_on_Si": 0.56, "share_of_its_oxygens_on_Hf": 0.33}}, "Si_O_Si_bridges": 42, "oxygens_on_one_Si": 11, "O_O_bonds": 0}, "structure_from_the_learned_potentials": {"cell_angstrom": [10.5, 10.5, 29.0], "elements": "Si Si O O O O O Si O O Si O O O Si O O O Si O O Si Si O O O O Si O O O O Si O Si O Si O Si O O O O O Si O Si Si Si O O Si Si O O O O O O Si O O O O O Si O Si Si O Si O O O O Hf O Hf Hf Hf O O O O O O Hf Hf Hf O O O Hf Hf Hf O O O O O Hf O O O O Hf Hf O O Hf O Hf O O O Hf Hf O O O Hf Hf O O Hf O Hf Hf O Hf O Hf O O O O O O O O O O O O Dy Lu Dy O Dy Lu O O O O O O O Dy Dy O O O Dy O", "tags": "00011101010000001100100100011011000111101101111110000000010110110001011022212212211211211212211211212222111122221212121212111122212211111111222211111111111111111111", "positions_angstrom": [[7.484, 8.54, 6.125], [7.099, 0.85, 6.114], [1.597, 6.34, 5.783], [6.207, 0.909, 11.963], [3.94, 5.622, 12.04], [7.807, 2.185, 10.247], [4.735, 9.194, 8.792], [1.532, 8.771, 11.405], [6.748, 2.186, 5.247], [10.319, 1.171, 11.114], [2.865, 2.581, 6.25], [6.34, 3.605, 7.358], [8.898, 7.745, 6.172], [1.711, 3.65, 5.813], [1.023, 4.974, 6.424], [5.766, 0.5, 7.014], [1.57, 4.532, 11.763], [5.76, 7.57, 10.641], [5.43, 6.338, 5.889], [4.28, 2.982, 5.61], [5.017, 1.943, 9.748], [6.027, 9.98, 8.264], [9.657, 0.68, 7.944], [9.645, 3.566, 11.262], [5.428, 6.012, 7.504], [2.886, 7.628, 7.74], [1.308, 4.886, 8.026], [2.891, 5.085, 10.998], [2.73, 8.779, 10.237], [9.919, 5.189, 6.233], [6.764, 0.061, 9.538], [7.505, 6.037, 11.968], [6.574, 5.019, 8.141], [10.076, 2.051, 8.738], [5.82, 3.424, 5.817], [10.12, 5.653, 13.034], [6.398, 1.352, 10.449], [3.5, 4.005, 9.977], [9.176, 9.224, 15.24], [6.456, 7.503, 5.459], [2.38, 1.671, 10.366], [10.274, 5.678, 10.26], [7.07, 8.876, 7.673], [1.935, 7.749, 12.569], [6.988, 6.569, 10.579], [6.597, 5.183, 9.724], [10.481, 4.874, 11.68], [1.382, 1.309, 11.665], [9.504, 8.339, 9.503], [3.097, 2.569, 7.85], [2.08, 8.963, 5.654], [1.762, 10.338, 6.484], [2.645, 7.499, 6.135], [8.332, 1.097, 7.134], [2.472, 10.2, 7.928], [7.482, 9.965, 5.314], [10.321, 6.966, 8.183], [1.623, 10.237, 12.03], [4.007, 6.961, 5.446], [0.894, 5.946, 9.16], [1.572, 2.2, 12.957], [2.395, 1.121, 5.729], [9.45, 9.783, 8.819], [2.249, 6.254, 9.969], [0.201, 0.15, 6.814], [9.241, 6.435, 7.062], [7.943, 5.784, 7.754], [9.426, 2.268, 10.327], [3.154, 8.936, 8.662], [8.219, 7.525, 9.863], [3.484, 2.482, 9.47], [5.884, 4.93, 5.161], [5.651, 4.2, 21.822], [5.653, 7.701, 21.816], [8.179, 0.707, 22.017], [0.322, 7.442, 19.615], [8.176, 7.705, 22.014], [4.394, 0.7, 23.4], [5.383, 0.765, 19.717], [9.644, 4.203, 23.412], [2.924, 7.697, 22.007], [4.532, 2.622, 19.902], [6.827, 6.28, 15.636], [0.404, 0.713, 21.818], [5.798, 0.335, 15.22], [6.506, 6.03, 20.181], [4.396, 4.198, 23.405], [0.741, 0.465, 15.946], [2.846, 9.241, 18.484], [5.684, 2.452, 23.78], [3.795, 0.849, 18.298], [0.4, 4.201, 21.829], [9.645, 7.704, 23.4], [0.463, 4.251, 19.67], [3.185, 2.893, 18.437], [3.245, 2.446, 23.834], [1.336, 9.411, 20.103], [9.054, 8.082, 19.069], [0.436, 9.455, 23.763], [6.971, 2.4, 20.114], [1.813, 9.451, 22.295], [0.402, 7.699, 21.818], [2.928, 0.704, 22.009], [3.246, 9.448, 23.821], [1.578, 5.928, 20.26], [0.387, 0.819, 19.63], [5.893, 4.203, 19.576], [9.802, 2.623, 19.471], [8.495, 5.958, 23.833], [9.648, 0.704, 23.403], [5.655, 0.711, 21.82], [1.809, 2.451, 22.308], [1.464, 7.622, 17.959], [5.684, 9.452, 23.767], [9.227, 0.33, 18.65], [7.061, 5.953, 22.305], [4.179, 0.742, 16.196], [8.176, 4.204, 22.026], [4.238, 4.684, 18.447], [3.246, 5.953, 23.831], [5.442, 7.78, 19.745], [7.063, 9.455, 22.304], [9.825, 5.673, 18.957], [1.69, 4.22, 18.108], [7.824, 9.443, 18.342], [4.256, 9.523, 19.944], [4.393, 7.698, 23.395], [1.808, 5.948, 22.308], [8.497, 9.454, 23.832], [2.778, 5.982, 17.428], [0.435, 5.955, 23.779], [7.06, 2.454, 22.31], [8.393, 8.76, 13.888], [0.285, 8.889, 15.252], [6.554, 0.64, 18.06], [9.222, 0.344, 15.394], [2.52, 0.757, 15.108], [6.786, 9.48, 20.168], [3.839, 6.637, 16.006], [1.759, 2.364, 20.047], [8.497, 2.453, 23.839], [5.684, 5.952, 23.772], [0.436, 2.45, 23.782], [2.925, 4.2, 22.022], [8.08, 6.478, 13.935], [6.688, 10.15, 13.526], [5.436, 7.918, 15.872], [7.226, 4.232, 18.077], [8.223, 6.32, 17.319], [0.833, 6.783, 14.549], [8.266, 8.697, 16.491], [5.505, 8.436, 13.677], [3.776, 7.347, 18.78], [3.784, 9.328, 16.728], [1.764, 5.286, 15.628], [1.306, 0.213, 17.876], [3.654, 2.736, 16.462], [4.27, 7.69, 12.088], [8.128, 2.266, 18.177], [0.462, 2.364, 16.047], [9.546, 6.412, 15.59], [0.168, 8.373, 10.591], [2.005, 3.196, 14.886], [6.422, 7.892, 18.013]]}, "structure_after_r2SCAN": {"cell_angstrom": [10.5, 10.5, 29.0], "elements": "Si Si O O O O O Si O O Si O O O Si O O O Si O O Si Si O O O O Si O O O O Si O Si O Si O Si O O O O O Si O Si Si Si O O Si Si O O O O O O Si O O O O O Si O Si Si O Si O O O O Hf O Hf Hf Hf O O O O O O Hf Hf Hf O O O Hf Hf Hf O O O O O Hf O O O O Hf Hf O O Hf O Hf O O O Hf Hf O O O Hf Hf O O Hf O Hf Hf O Hf O Hf O O O O O O O O O O O O Dy Lu Dy O Dy Lu O O O O O O O Dy Dy O O O Dy O", "tags": "00011101010000001100100100011011000111101101111110000000010110110001011022212212211211211212211211212222111122221212121212111122212211111111222211111111111111111111", "positions_angstrom": [[7.484, 8.54, 6.125], [7.099, 0.85, 6.114], [1.597, 6.34, 5.783], [6.29, 0.889, 11.928], [3.991, 5.679, 11.968], [7.785, 2.236, 10.193], [4.735, 9.194, 8.792], [1.567, 8.788, 11.391], [6.748, 2.186, 5.247], [10.242, 1.096, 11.066], [2.865, 2.581, 6.25], [6.34, 3.605, 7.358], [8.898, 7.745, 6.172], [1.711, 3.65, 5.813], [1.023, 4.974, 6.424], [5.766, 0.5, 7.014], [1.639, 4.54, 11.68], [5.799, 7.559, 10.666], [5.43, 6.338, 5.889], [4.28, 2.982, 5.61], [4.982, 1.905, 9.76], [6.027, 9.98, 8.264], [9.657, 0.68, 7.944], [9.702, 3.527, 11.218], [5.428, 6.012, 7.504], [2.886, 7.628, 7.74], [1.308, 4.886, 8.026], [2.947, 5.129, 10.93], [2.746, 8.792, 10.229], [9.919, 5.189, 6.233], [6.786, 0.079, 9.513], [7.607, 5.939, 11.868], [6.574, 5.019, 8.141], [10.076, 2.051, 8.738], [5.82, 3.424, 5.817], [10.207, 5.562, 13.012], [6.401, 1.366, 10.42], [3.551, 4.027, 9.93], [9.311, 9.153, 14.786], [6.456, 7.503, 5.459], [2.323, 1.716, 10.338], [10.288, 5.667, 10.246], [7.07, 8.876, 7.673], [1.993, 7.777, 12.557], [7.014, 6.543, 10.551], [6.568, 5.171, 9.713], [10.544, 4.826, 11.634], [1.305, 1.311, 11.605], [9.518, 8.352, 9.523], [3.097, 2.569, 7.85], [2.08, 8.963, 5.654], [1.762, 10.338, 6.484], [2.645, 7.499, 6.135], [8.332, 1.097, 7.134], [2.472, 10.2, 7.928], [7.482, 9.965, 5.314], [10.321, 6.966, 8.183], [1.63, 10.264, 11.999], [4.007, 6.961, 5.446], [0.898, 5.953, 9.147], [1.388, 2.27, 12.854], [2.395, 1.121, 5.729], [9.457, 9.786, 8.822], [2.263, 6.286, 9.924], [0.201, 0.15, 6.814], [9.241, 6.435, 7.062], [7.943, 5.784, 7.754], [9.402, 2.252, 10.294], [3.154, 8.936, 8.662], [8.227, 7.532, 9.839], [3.47, 2.493, 9.464], [5.884, 4.93, 5.161], [6.016, 4.079, 21.408], [6.018, 7.58, 21.402], [8.543, 0.586, 21.603], [0.648, 7.307, 19.224], [8.54, 7.584, 21.6], [4.759, 0.58, 22.986], [5.847, 0.717, 19.269], [10.009, 4.082, 22.998], [3.289, 7.576, 21.593], [4.866, 2.493, 19.551], [6.935, 6.117, 15.518], [0.768, 0.592, 21.404], [5.772, 0.506, 14.862], [6.857, 5.912, 19.724], [4.76, 4.078, 22.991], [0.591, 0.4, 15.904], [3.172, 9.115, 18.088], [6.049, 2.332, 23.366], [4.389, 0.841, 17.761], [0.765, 4.08, 21.415], [10.009, 7.583, 22.986], [0.743, 4.113, 19.297], [3.501, 2.748, 18.085], [3.61, 2.326, 23.42], [1.665, 9.278, 19.684], [9.454, 8.015, 18.521], [0.801, 9.334, 23.349], [7.32, 2.303, 19.736], [2.177, 9.33, 21.881], [0.767, 7.578, 21.404], [3.293, 0.583, 21.595], [3.61, 9.328, 23.407], [1.928, 5.783, 19.837], [0.752, 0.721, 19.243], [6.244, 4.043, 19.18], [10.094, 2.428, 19.161], [8.859, 5.838, 23.419], [10.012, 0.584, 22.989], [6.02, 0.59, 21.406], [2.173, 2.33, 21.894], [1.821, 7.494, 17.606], [6.049, 9.331, 23.353], [9.828, 0.168, 17.809], [7.425, 5.832, 21.891], [4.085, 0.703, 15.726], [8.541, 4.083, 21.612], [4.564, 4.51, 18.016], [3.611, 5.833, 23.417], [5.791, 7.707, 19.359], [7.428, 9.334, 21.89], [10.08, 5.551, 18.709], [1.962, 4.053, 17.751], [8.193, 9.39, 17.868], [4.635, 9.456, 19.467], [4.758, 7.577, 22.981], [2.173, 5.827, 21.894], [8.862, 9.333, 23.418], [3.085, 5.822, 17.031], [0.8, 5.834, 23.365], [7.425, 2.334, 21.896], [8.784, 8.562, 13.391], [0.365, 8.893, 15.207], [7.127, 0.631, 17.689], [9.233, 0.281, 14.764], [2.217, 0.768, 14.905], [7.198, 9.39, 19.74], [3.951, 6.558, 15.514], [2.098, 2.239, 19.688], [8.861, 2.332, 23.425], [6.049, 5.831, 23.358], [0.801, 2.33, 23.368], [3.29, 4.079, 21.608], [8.166, 6.427, 13.811], [7.031, 10.223, 13.46], [5.622, 7.802, 15.695], [7.574, 4.087, 17.685], [8.381, 6.17, 17.16], [0.952, 6.781, 14.424], [8.178, 8.776, 15.91], [5.909, 8.39, 13.591], [4.214, 7.25, 18.25], [3.868, 9.256, 16.253], [1.824, 5.213, 15.443], [1.874, 0.345, 17.6], [3.582, 2.68, 16.047], [4.389, 7.71, 12.179], [8.663, 2.234, 17.522], [0.059, 2.308, 16.05], [9.674, 6.424, 15.468], [0.198, 8.372, 10.591], [1.73, 3.133, 14.814], [6.799, 7.845, 17.68]]}, "notes_on_the_results": {"known_limit": "Where our DFT code holds a lanthanide's 4f shell in the core, it uses pslibrary's PAW files with an added f projector. That projector was set by agreement with VASP, so a repeat in VASP isn't wholly independent. "}, "run_times": ["melt and quench of 2 cells with the learned potential PET-MAD, 64 runs (164 atoms): 1,991 to 6,834 s each on 4 vCPUs (AMD EPYC, Intel Xeon).", "r²SCAN relaxation in our DFT code, 128 runs (164 atoms): 151 to 884 s each on 16 vCPUs (AMD EPYC, Intel Xeon).", "HSE06 single point in our DFT code, 4 runs (164 atoms): 485 to 964 s each on 16 vCPUs (AMD EPYC, Intel Xeon)."]}